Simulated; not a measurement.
{"formula": "NaZnPuO5", "space_group": "C2/c", "property": "effective masses", "method": {"name": "r²SCAN without spin–orbit coupling or phonons, as the bare bands' conductivity masses, averaged over each edge's carriers at 300 K", "program": "The DFT code and BoltzTraP2 26.3.1"}, "notes": ["A carrier's mass is the harmonic mean over directions.", "The distance to the next band is the least at one k-point, among the states within 0.1 eV of the edge.", "The moments are held in their order, which a real crystal may have lost at 300 K. Another order, even of nearly the same energy, can halve or double a heavy mass.", "In reality an actinide's 5f bands are much changed by spin–orbit coupling and by correlation, which are left out, so the figures for any edge that is made of them are only a rough guide.", "The remaining notes are on the crystal's structure and ground state.", "A partly filled 5f shell has several states in r²SCAN, and a calculation can end in one that is up to 0.1 eV per atom above the lowest, with another gap and another ranking of the magnetic orders.", "r²SCAN puts the filled 5f levels of plutonium too high and the empty ones too low, so the real gap may be much wider than r²SCAN's, as it was by 1.5 to 2 eV in our tests of three dioxides.", "With spin–orbit coupling a gap in r²SCAN is usually too narrow, so it needn't be nearer the real one than the gap without.", "r²SCAN can choose the wrong magnetic order, or give one to a crystal that really has none."], "caution": "Some of these results are doubtful; see the notes after them.", "structure": {"cell": {"a": 6.848, "b": 9.327, "c": 7.911, "beta": 115.82}, "sites": [["Na", "4e", 0, 0.0825, 0.25], ["Zn", "4e", 0, 0.4453, 0.25], ["Pu", "4c", 0.25, 0.25, 0], ["O", "4e", 0, 0.8289, 0.25], ["O", "8f", 0.0325, 0.3106, 0.0788], ["O", "8f", 0.2501, 0.4383, 0.8893]], "relaxed_in": "r²SCAN", "starting_structure": "a calculated one from the Alexandria database"}, "values": {"electron_mass_mₑ": 3.2, "electron_masses_by_direction_mₑ": {"at 8° from [101]": 1.6, "along b": 4.7, "along [10−1]": 8.3}, "electron_density_of_states_mass_mₑ": 3.3, "effective_density_of_conduction_states_at_300_K_per_cm3": 1.5e+20, "distance_to_the_next_conduction_band_of_its_spin_eV": 0.01, "hole_mass_mₑ": 3.2, "hole_masses_by_direction_mₑ": {"at 15° from a": 2.3, "along b": 2.8, "at 15° from the normal to the ab plane": 6.9}, "hole_density_of_states_mass_mₑ": 3.6, "effective_density_of_valence_states_at_300_K_per_cm3": 1.7e+20, "distance_to_the_next_valence_band_of_its_spin_eV": 0.05}, "ground_state": {"method": "r²SCAN", "program": "dft", "energy_above_hull_meV_per_atom": 96, "magnetic_order": "antiferromagnetic"}, "notes_on_the_results": {"notes": ["The gap of these bands, 1.51 eV, is well under HSE06's, 2.79, so their edges may be other states than the real ones, or have other shapes.", "The magnetic cell is twice as large as the crystal's primitive cell. That folds the bands, so the next band can be the same one, brought from another wavevector.", "The remaining notes are on the crystal's structure and ground state.", "The ground state's moments on plutonium are the spins alone, without the orbital moments that spin–orbit coupling brings. The real moments on plutonium, and their order, may be quite different, or they may vanish.", "The ground state's band edges weren't searched for again with spin–orbit coupling, so its gap with that may be too wide."], "on_the_method": {"known_error": "We have no test on magnets or on bands as narrow as its electrons' and holes', whose masses depend strongly on the functional, and whose real carriers often hop as small polarons."}}, "run_times": {"this_property": ["r²SCAN single point with band energies, 8 runs (32 atoms, 90 k-points, spin-polarised): from 58 s (bands at 1 k-point) to 6.0 min (bands at 213 k-points) on 16 vCPUs (Intel Xeon), summing to 25 min.", "BoltzTraP2, band interpolation and Boltzmann transport (32 atoms, 30 bands, 512 irreducible k-points): 10 s on 4 vCPUs (Intel Xeon).", "Together these used 6.7 vCPU-hours."]}}